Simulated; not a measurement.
{"formula": "YIrIn", "space_group": "P-62m", "property": "Bader charges", "method": {"name": "r²SCAN, with Bader's analysis of the density", "program": "our DFT code", "known_error": "In our tests on over 100 crystals, our DFT code's and VASP's mean charges of an element differed by 0.01 e in the median, and by about 0.3 e at most, in perchlorates, where our DFT code's match a calculation with all the electrons."}, "notes": ["Sites are numbered by element in the order of the structure's list, and are given only where an element's atoms differ by 0.05 e or more.", "A Bader charge is not an oxidation state: in a salt it's usually smaller, and in an alloy it also counts how the atoms share the space.", "Our own script averages the atoms' charges, and gives any maximum of the density on a bond between two like atoms of a non-metal or metalloid to those atoms.", "Electrons between the atoms, as in an electride, count as an atom's unless the density has a maximum there.", "The values leave out spin–orbit coupling."], "caution": "The crystal's structure or ground state is in some doubt; see the notes after the results.", "structure": {"cell": {"a": 7.461, "c": 3.966}, "sites": [["Y", "3f", 0.4065, 0, 0], ["Ir", "1a", 0, 0, 0], ["Ir", "2d", "1/3", "2/3", 0.5], ["In", "3g", 0.7446, 0, 0.5]], "relaxed_in": "r²SCAN", "starting_structure": "a calculated one from the Alexandria database"}, "values": {"mean_charges_e": {"Y": 1.72, "Ir": -1.88, "In": 0.16}, "charges_of_unlike_sites_e": {"Ir1": -1.74, "Ir2": -1.95}, "mean_basin_volumes_Å3": {"Y": 15.2, "Ir": 28.1, "In": 20.4}}, "ground_state": {"method": "r²SCAN", "program": "our DFT code", "energy_above_hull_meV_per_atom": 6, "magnetic_order": "none"}, "notes_on_the_results": {"notes": ["The remaining notes are on the crystal's structure and ground state.", "The crystal lies 6 meV per atom above another structure of this formula, one built by analogy with a form of YIrGa, in space group Pnma."]}, "run_times": {"this_property": ["Our DFT code, r²SCAN single point with Bader charges (9 atoms, 637 k-points): 35 s on 4 vCPUs (AMD EPYC)."]}}